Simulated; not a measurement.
{"material": "amorphous LaPO₄ on Ge", "family": "amorphous insulators on silicon, germanium and other cubic channels", "design": {"channel": "Ge", "host": "La", "guest": "P", "share": 0.5, "nitrogen": 0}, "what": "one periodic stack of amorphous LaPO₄ and Ge(001), with two interfaces", "formula": "La21Ge88O100P21", "method": "A stack is periodic, with two abrupt interfaces on Ge(001), and has no native oxide, interlayer, hydrogen or fixed charge. The insulator has just enough extra anions to take the electrons of the faces' cut bonds. The insulator was melted and quenched between the faces by the learned potential PET-MAD, with every mass set to 25 u, under restraints that keep the channel whole, its back bonds free of anions, the anions apart and the film unpolarised. Then r²SCAN relaxed it for up to about eight steps at one k-point, with the channel's inner planes held, and lined up the two sides by the potentials at their atoms. The insulator's edges are medians over 6 cells of the glass alone, which PET-MAD quenched and r²SCAN relaxed. They are from PBE0 with 1/ε∞ of exact exchange, in one snapshot of PET-MAD's zero-point and 300 K vibrations. The channel's edges are HSE06's at r²SCAN's lattice, with the valence edge raised as spin–orbit coupling raises r²SCAN's. The code is our DFT code, but for the channel's lattice and spin–orbit shift and the glass's ε∞, which are VASP's.", "check_against_measurements": {"summary": "This method failed its check, against internal photoemission from one group on 12 channels and photoemission from seven groups on silicon. Between channels, a change in the insulator's conduction edge over the channel's valence edge was 0.68 eV off (root mean square), where 0.5 was allowed and predicting no change gives 0.70. A change of insulator was 0.69 eV off for electrons, against 0.64, and 0.87 for holes, against 0.92. Without silica, both were about twice as far off as predicting no change. Against internal photoemission, the conduction edges of insulators other than silica lay 0.5 eV too low on silicon, on average, and 0.5 eV too high on germanium. Barriers for holes were 0.7 eV too high on average, and Al₂O₃'s and HfO₂'s on silicon 0.9 to 2.3 eV too high. Nine of the alloy channels weren't compared, SiGe among them. The channel's gap, which the barrier for electrons subtracts, is unchecked, as are the density, the permittivity and the bonds.", "properties": {}}, "caveats": ["The potential feels no long-range field, and it sets where the ions near the interface end up, and so the interface's dipole. Melting eight pairs again in r²SCAN moved their mean barriers by up to 0.7 eV, and the standard errors leave that out.", "A stack has a gap if r²SCAN gives it over 0.3 eV at its one k-point. The others are averaged in, and the mean is unsound if they are the majority.", "By our own rule, a cell is partly crystallised if its cations' strongest Bragg peak is over half a perfect crystal's. Glassy ones have 0.15 to 0.4 of it, and some lie between.", "The hybrid's gaps of these glasses can miss those of real films by about 2 eV either way. Silica's is 9.9 eV against a measured 8.9 (Afanas'ev and Stesmans, 2000)."], "against_photoemission": "This very pair wasn't compared. In the check's Hf₂La₂O₇ on Ge, the insulator's conduction edge over the channel's valence edge is 0.71 eV above one group's measured value, and the barrier for holes is 0.65 eV below what follows from that group's gap of the insulator. This design may miss by another amount.", "this_stack": {"electron_barrier_ev": 4.028, "hole_barrier_ev": 2.849, "r2scan_gap_at_one_k_point_ev": 0.916}, "mean_of_all_stacks": {"electron_barrier_ev": 3.884, "hole_barrier_ev": 2.993, "percent_with_a_gap": 90.0}, "partly_crystallised": false, "strongest_bragg_peak_of_the_cations": 0.299, "mean_atom_of_the_channel_faces": {"bonds_to_insulator_anions": 2.062, "bonds_to_insulator_cations": 0.0, "bonds_along_the_face": 0.0, "share_with_under_four_bonds": 0.0}, "largest_force_left_ev_angstrom": 0.091, "quench_ps": 13.8, "structure_from_learned_potential": {"lattice_angstrom": [[11.361, 0.0, 0.0], [0.0, 11.361, 0.0], [0.0, 0.0, 32.182]], "sites_fractional": [["Ge", 0.9911, 0.9693, 0.4365], ["Ge", 0.266, 0.2446, 0.4399], ["Ge", 0.0089, 0.5101, 0.4361], ["Ge", 0.2285, 0.7051, 0.4456], ["Ge", 0.5245, 0.0208, 0.4438], ["Ge", 0.8071, 0.3018, 0.446], ["Ge", 0.5343, 0.5215, 0.4344], ["Ge", 0.7516, 0.7616, 0.4455], ["Ge", 0.1359, 0.3765, 0.3975], ["Ge", 0.3872, 0.1206, 0.3965], ["Ge", 0.1393, 0.8611, 0.3985], ["Ge", 0.374, 0.6187, 0.3968], ["Ge", 0.6492, 0.3777, 0.3971], ["Ge", 0.885, 0.1331, 0.4014], ["Ge", 0.6345, 0.8847, 0.3983], ["Ge", 0.8718, 0.6332, 0.398], ["Ge", 0.006, 0.2521, 0.3544], ["Ge", 0.2542, 0.9985, 0.3543], ["Ge", 0.0024, 0.7516, 0.3537], ["Ge", 0.2529, 0.4999, 0.352], ["Ge", 0.5083, 0.254, 0.3546], ["Ge", 0.7561, 0.0089, 0.3544], ["Ge", 0.5011, 0.7556, 0.3556], ["Ge", 0.7573, 0.5065, 0.3518], ["Ge", 0.125, 0.125, 0.3089], ["Ge", 0.375, 0.375, 0.3089], ["Ge", 0.125, 0.625, 0.3089], ["Ge", 0.375, 0.875, 0.3089], ["Ge", 0.625, 0.125, 0.3089], ["Ge", 0.875, 0.375, 0.3089], ["Ge", 0.625, 0.625, 0.3089], ["Ge", 0.875, 0.875, 0.3089], ["Ge", 0.0, 0.0, 0.2648], ["Ge", 0.25, 0.25, 0.2648], ["Ge", 0.0, 0.5, 0.2648], ["Ge", 0.25, 0.75, 0.2648], ["Ge", 0.5, 0.0, 0.2648], ["Ge", 0.75, 0.25, 0.2648], ["Ge", 0.5, 0.5, 0.2648], ["Ge", 0.75, 0.75, 0.2648], ["Ge", 0.125, 0.375, 0.2206], ["Ge", 0.375, 0.125, 0.2206], ["Ge", 0.125, 0.875, 0.2206], ["Ge", 0.375, 0.625, 0.2206], ["Ge", 0.625, 0.375, 0.2206], ["Ge", 0.875, 0.125, 0.2206], ["Ge", 0.625, 0.875, 0.2206], ["Ge", 0.875, 0.625, 0.2206], ["Ge", 0.0, 0.25, 0.1765], ["Ge", 0.25, 0.0, 0.1765], ["Ge", 0.0, 0.75, 0.1765], ["Ge", 0.25, 0.5, 0.1765], ["Ge", 0.5, 0.25, 0.1765], ["Ge", 0.75, 0.0, 0.1765], ["Ge", 0.5, 0.75, 0.1765], ["Ge", 0.75, 0.5, 0.1765], ["Ge", 0.125, 0.125, 0.1324], ["Ge", 0.375, 0.375, 0.1324], ["Ge", 0.125, 0.625, 0.1324], ["Ge", 0.375, 0.875, 0.1324], ["Ge", 0.625, 0.125, 0.1324], ["Ge", 0.875, 0.375, 0.1324], ["Ge", 0.625, 0.625, 0.1324], ["Ge", 0.875, 0.875, 0.1324], ["Ge", 0.0051, 0.9955, 0.0889], ["Ge", 0.2491, 0.2483, 0.0891], ["Ge", 0.9975, 0.5032, 0.086], ["Ge", 0.252, 0.7467, 0.0859], ["Ge", 0.5004, 0.0003, 0.086], ["Ge", 0.7483, 0.2512, 0.0863], ["Ge", 0.5022, 0.4998, 0.0875], ["Ge", 0.7443, 0.7519, 0.0861], ["Ge", 0.1174, 0.3635, 0.0451], ["Ge", 0.3732, 0.1266, 0.0438], ["Ge", 0.1252, 0.8707, 0.042], ["Ge", 0.3787, 0.6204, 0.0411], ["Ge", 0.6256, 0.38, 0.0408], ["Ge", 0.8811, 0.1227, 0.047], ["Ge", 0.6173, 0.8748, 0.0383], ["Ge", 0.8664, 0.6252, 0.0411], ["Ge", 0.0127, 0.2245, 0.9979], ["Ge", 0.2336, 0.0165, 0.0012], ["Ge", 0.9685, 0.7782, 0.0002], ["Ge", 0.2679, 0.4638, 0.0061], ["Ge", 0.4777, 0.2696, 0.9996], ["Ge", 0.7716, 0.9909, 0.0014], ["Ge", 0.5169, 0.7238, 0.9927], ["Ge", 0.7344, 0.5148, 0.9929], ["La", 0.2984, 0.4482, 0.8936], ["O", 0.0561, 0.3368, 0.6176], ["O", 0.481, 0.7445, 0.9382], ["O", 0.2284, 0.5131, 0.8279], ["O", 0.4756, 0.9385, 0.4854], ["P", 0.4957, 0.6477, 0.9029], ["O", 0.9979, 0.038, 0.5955], ["O", 0.603, 0.1485, 0.4652], ["O", 0.8932, 0.362, 0.8525], ["O", 0.6752, 0.3951, 0.6399], ["O", 0.0275, 0.2514, 0.708], ["La", 0.6273, 0.9366, 0.7459], ["La", 0.9189, 0.354, 0.5537], ["O", 0.2984, 0.9055, 0.7894], ["O", 0.5636, 0.5412, 0.5999], ["O", 0.1944, 0.0736, 0.5393], ["O", 0.4377, 0.8246, 0.731], ["O", 0.7587, 0.4633, 0.9434], ["P", 0.8766, 0.0774, 0.6123], ["O", 0.4006, 0.6658, 0.5733], ["P", 0.175, 0.3551, 0.5948], ["O", 0.9177, 0.9946, 0.7943], ["O", 0.1441, 0.3783, 0.5489], ["O", 0.464, 0.3416, 0.865], ["O", 0.7899, 0.838, 0.7122], ["O", 0.3009, 0.7309, 0.4928], ["O", 0.0648, 0.6626, 0.6242], ["P", 0.2205, 0.9621, 0.914], ["O", 0.6043, 0.6501, 0.4529], ["O", 0.4806, 0.6959, 0.6485], ["La", 0.9536, 0.9834, 0.7214], ["O", 0.1671, 0.1421, 0.4643], ["O", 0.3865, 0.6512, 0.8751], ["O", 0.2983, 0.4845, 0.4866], ["P", 0.5045, 0.6706, 0.6035], ["O", 0.5958, 0.9748, 0.6658], ["O", 0.5909, 0.1984, 0.5441], ["O", 0.5438, 0.2089, 0.9537], ["O", 0.8692, 0.0743, 0.66], ["O", 0.581, 0.0202, 0.9141], ["O", 0.8261, 0.7975, 0.8156], ["La", 0.2335, 0.0829, 0.8235], ["O", 0.0693, 0.7668, 0.5541], ["O", 0.5065, 0.8341, 0.8032], ["O", 0.2045, 0.4672, 0.7519], ["P", 0.1281, 0.7504, 0.6585], ["La", 0.2157, 0.5891, 0.543], ["O", 0.4271, 0.1218, 0.8513], ["La", 0.4647, 0.3275, 0.6188], ["O", 0.1406, 0.1154, 0.7553], ["O", 0.9517, 0.2385, 0.9496], ["O", 0.6631, 0.6046, 0.7394], ["P", 0.4574, 0.2408, 0.8325], ["O", 0.7256, 0.7827, 0.4997], ["La", 0.5137, 0.7622, 0.5108], ["O", 0.4985, 0.5219, 0.9212], ["O", 0.1325, 0.076, 0.6804], ["P", 0.1067, 0.1071, 0.5067], ["O", 0.7557, 0.2702, 0.4984], ["O", 0.1628, 0.6423, 0.9027], ["P", 0.9407, 0.8665, 0.8084], ["O", 0.024, 0.6783, 0.9605], ["La", 0.6775, 0.4325, 0.8812], ["O", 0.7924, 0.128, 0.7392], ["P", 0.1407, 0.486, 0.7932], ["O", 0.8773, 0.7474, 0.5901], ["O", 0.6984, 0.4911, 0.8055], ["P", 0.6359, 0.1328, 0.9286], ["O", 0.6114, 0.6696, 0.88], ["O", 0.2829, 0.8992, 0.8783], ["O", 0.8434, 0.2015, 0.598], ["O", 0.9945, 0.5654, 0.562], ["O", 0.0415, 0.9901, 0.4912], ["La", 0.6561, 0.8887, 0.8616], ["O", 0.1215, 0.1137, 0.984], ["P", 0.0196, 0.3197, 0.8491], ["La", 0.7328, 0.8223, 0.6434], ["O", 0.6691, 0.3797, 0.7379], ["O", 0.2356, 0.4658, 0.6125], ["O", 0.659, 0.0113, 0.8069], ["P", 0.6993, 0.5089, 0.6167], ["O", 0.1046, 0.6106, 0.4649], ["O", 0.305, 0.981, 0.9524], ["La", 0.8019, 0.2752, 0.6929], ["O", 0.7452, 0.0533, 0.5134], ["O", 0.0251, 0.8058, 0.6809], ["O", 0.8791, 0.8944, 0.9752], ["O", 0.0179, 0.1848, 0.8429], ["La", 0.965, 0.0605, 0.9126], ["O", 0.3642, 0.2771, 0.4828], ["La", 0.8725, 0.9005, 0.5322], ["O", 0.4139, 0.0894, 0.6399], ["P", 0.3959, 0.8178, 0.7768], ["O", 0.4976, 0.4845, 0.7663], ["O", 0.2394, 0.7274, 0.974], ["O", 0.0104, 0.1925, 0.5173], ["O", 0.9283, 0.4905, 0.7056], ["P", 0.1418, 0.177, 0.713], ["O", 0.338, 0.6949, 0.7808], ["O", 0.2467, 0.2568, 0.7042], ["La", 0.451, 0.2925, 0.7359], ["O", 0.1962, 0.6595, 0.6841], ["La", 0.7874, 0.1542, 0.8167], ["O", 0.814, 0.0142, 0.872], ["O", 0.4743, 0.0797, 0.7175], ["O", 0.6488, 0.6452, 0.9854], ["O", 0.422, 0.4251, 0.6799], ["La", 0.8732, 0.6483, 0.7458], ["O", 0.7892, 0.9818, 0.5963], ["O", 0.2571, 0.2497, 0.6023], ["O", 0.569, 0.2463, 0.8057], ["O", 0.1078, 0.9033, 0.9289], ["O", 0.0315, 0.8656, 0.8436], ["O", 0.2047, 0.8349, 0.6344], ["La", 0.209, 0.0402, 0.6137], ["O", 0.1835, 0.0837, 0.8959], ["O", 0.7402, 0.0972, 0.9596], ["O", 0.8869, 0.8649, 0.4541], ["P", 0.5149, 0.0816, 0.6716], ["O", 0.7697, 0.4869, 0.5778], ["O", 0.5825, 0.2008, 0.6675], ["O", 0.1108, 0.357, 0.8807], ["La", 0.4022, 0.6096, 0.7128], ["La", 0.202, 0.7353, 0.8387], ["O", 0.1865, 0.5166, 0.9608], ["O", 0.9987, 0.8123, 0.7686], ["O", 0.0516, 0.5858, 0.7911], ["P", 0.6343, 0.4908, 0.7638], ["P", 0.3928, 0.4005, 0.5022], ["O", 0.4026, 0.398, 0.5486], ["P", 0.6674, 0.1611, 0.5094], ["O", 0.3623, 0.3619, 0.9768], ["O", 0.9149, 0.4099, 0.4672], ["P", 0.1562, 0.6535, 0.9498], ["O", 0.5928, 0.7582, 0.5847], ["O", 0.3491, 0.2636, 0.8025], ["O", 0.5128, 0.4446, 0.4838], ["P", 0.9939, 0.6874, 0.5817], ["La", 0.1071, 0.4467, 0.6849], ["O", 0.685, 0.2159, 0.8956], ["O", 0.7363, 0.6116, 0.6433], ["O", 0.0727, 0.3662, 0.804]]}, "structure_after_r2scan": {"lattice_angstrom": [[11.361, 0.0, 0.0], [0.0, 11.361, 0.0], [0.0, 0.0, 32.182]], "sites_fractional": [["Ge", 0.9837, 0.9672, 0.4349], ["Ge", 0.2575, 0.245, 0.439], ["Ge", 0.0054, 0.5101, 0.435], ["Ge", 0.2247, 0.7053, 0.4444], ["Ge", 0.5165, 0.0205, 0.4416], ["Ge", 0.8044, 0.302, 0.4441], ["Ge", 0.5307, 0.5207, 0.434], ["Ge", 0.744, 0.7607, 0.4445], ["Ge", 0.1339, 0.3783, 0.397], ["Ge", 0.3795, 0.1218, 0.396], ["Ge", 0.1349, 0.8623, 0.3983], ["Ge", 0.3708, 0.6175, 0.3967], ["Ge", 0.6466, 0.3795, 0.3965], ["Ge", 0.883, 0.1329, 0.4013], ["Ge", 0.6295, 0.8846, 0.3977], ["Ge", 0.8672, 0.6331, 0.3981], ["Ge", 0.0049, 0.2511, 0.3539], ["Ge", 0.2512, 0.9972, 0.3532], ["Ge", 0.0, 0.7501, 0.3533], ["Ge", 0.2518, 0.4994, 0.3509], ["Ge", 0.5061, 0.2531, 0.3543], ["Ge", 0.7543, 0.0079, 0.354], ["Ge", 0.4994, 0.754, 0.3549], ["Ge", 0.7563, 0.5058, 0.3509], ["Ge", 0.125, 0.125, 0.3089], ["Ge", 0.375, 0.375, 0.3089], ["Ge", 0.125, 0.625, 0.3089], ["Ge", 0.375, 0.875, 0.3089], ["Ge", 0.625, 0.125, 0.3089], ["Ge", 0.875, 0.375, 0.3089], ["Ge", 0.625, 0.625, 0.3089], ["Ge", 0.875, 0.875, 0.3089], ["Ge", 0.0, 0.0, 0.2648], ["Ge", 0.25, 0.25, 0.2648], ["Ge", 0.0, 0.5, 0.2648], ["Ge", 0.25, 0.75, 0.2648], ["Ge", 0.5, 0.0, 0.2648], ["Ge", 0.75, 0.25, 0.2648], ["Ge", 0.5, 0.5, 0.2648], ["Ge", 0.75, 0.75, 0.2648], ["Ge", 0.125, 0.375, 0.2206], ["Ge", 0.375, 0.125, 0.2206], ["Ge", 0.125, 0.875, 0.2206], ["Ge", 0.375, 0.625, 0.2206], ["Ge", 0.625, 0.375, 0.2206], ["Ge", 0.875, 0.125, 0.2206], ["Ge", 0.625, 0.875, 0.2206], ["Ge", 0.875, 0.625, 0.2206], ["Ge", 0.0, 0.25, 0.1765], ["Ge", 0.25, 0.0, 0.1765], ["Ge", 0.0, 0.75, 0.1765], ["Ge", 0.25, 0.5, 0.1765], ["Ge", 0.5, 0.25, 0.1765], ["Ge", 0.75, 0.0, 0.1765], ["Ge", 0.5, 0.75, 0.1765], ["Ge", 0.75, 0.5, 0.1765], ["Ge", 0.125, 0.125, 0.1324], ["Ge", 0.375, 0.375, 0.1324], ["Ge", 0.125, 0.625, 0.1324], ["Ge", 0.375, 0.875, 0.1324], ["Ge", 0.625, 0.125, 0.1324], ["Ge", 0.875, 0.375, 0.1324], ["Ge", 0.625, 0.625, 0.1324], ["Ge", 0.875, 0.875, 0.1324], ["Ge", 0.0048, 0.9954, 0.0897], ["Ge", 0.2468, 0.2502, 0.09], ["Ge", 0.9968, 0.5051, 0.0877], ["Ge", 0.2503, 0.7476, 0.0864], ["Ge", 0.4988, 0.0016, 0.0875], ["Ge", 0.7471, 0.2507, 0.0876], ["Ge", 0.5014, 0.4999, 0.0879], ["Ge", 0.7423, 0.753, 0.087], ["Ge", 0.1161, 0.3683, 0.0465], ["Ge", 0.3704, 0.127, 0.046], ["Ge", 0.1246, 0.8717, 0.0421], ["Ge", 0.3756, 0.6208, 0.0419], ["Ge", 0.6254, 0.378, 0.0417], ["Ge", 0.8792, 0.1227, 0.0487], ["Ge", 0.6137, 0.8763, 0.0397], ["Ge", 0.8666, 0.6268, 0.0435], ["Ge", 0.0096, 0.2294, 0.0017], ["Ge", 0.2289, 0.022, 0.0034], ["Ge", 0.968, 0.777, 0.0021], ["Ge", 0.268, 0.4642, 0.0071], ["Ge", 0.475, 0.2666, 0.0024], ["Ge", 0.7697, 0.9886, 0.0043], ["Ge", 0.5142, 0.7236, 0.9958], ["Ge", 0.7342, 0.517, 0.9967], ["La", 0.2927, 0.4461, 0.8926], ["O", 0.0456, 0.3413, 0.614], ["O", 0.4747, 0.7391, 0.9419], ["O", 0.2204, 0.514, 0.8279], ["O", 0.4712, 0.9416, 0.4846], ["P", 0.4918, 0.6437, 0.9062], ["O", 0.9862, 0.0399, 0.5938], ["O", 0.597, 0.1502, 0.4603], ["O", 0.8848, 0.3613, 0.8537], ["O", 0.6548, 0.409, 0.6477], ["O", 0.0126, 0.2367, 0.7069], ["La", 0.6168, 0.9499, 0.7449], ["La", 0.9069, 0.3575, 0.553], ["O", 0.3062, 0.8972, 0.7941], ["O", 0.557, 0.548, 0.6009], ["O", 0.1844, 0.0768, 0.5368], ["O", 0.4356, 0.8196, 0.7331], ["O", 0.7619, 0.4688, 0.9475], ["P", 0.8643, 0.0785, 0.6097], ["O", 0.3928, 0.6655, 0.5712], ["P", 0.1647, 0.3556, 0.5911], ["O", 0.9091, 0.0015, 0.7934], ["O", 0.1351, 0.379, 0.5453], ["O", 0.4509, 0.3315, 0.8655], ["O", 0.7731, 0.8451, 0.7114], ["O", 0.2954, 0.7329, 0.4916], ["O", 0.0523, 0.6567, 0.6204], ["P", 0.2075, 0.9632, 0.917], ["O", 0.5972, 0.6501, 0.4531], ["O", 0.454, 0.6934, 0.648], ["La", 0.9382, 0.9838, 0.7201], ["O", 0.1498, 0.151, 0.4626], ["O", 0.3842, 0.6481, 0.8777], ["O", 0.2975, 0.4869, 0.4847], ["P", 0.4909, 0.6741, 0.6038], ["O", 0.5812, 0.9812, 0.664], ["O", 0.59, 0.183, 0.5402], ["O", 0.5305, 0.1823, 0.9597], ["O", 0.8493, 0.0578, 0.6568], ["O", 0.5849, 0.0109, 0.915], ["O", 0.8459, 0.8059, 0.8262], ["La", 0.2152, 0.0707, 0.8236], ["O", 0.0591, 0.7676, 0.552], ["O", 0.5151, 0.8239, 0.8044], ["O", 0.2022, 0.4638, 0.7518], ["P", 0.1043, 0.7423, 0.6571], ["La", 0.2081, 0.5898, 0.5409], ["O", 0.4068, 0.1138, 0.8523], ["La", 0.4442, 0.3378, 0.6199], ["O", 0.129, 0.1016, 0.7537], ["O", 0.9462, 0.2503, 0.9545], ["O", 0.6956, 0.5874, 0.7506], ["P", 0.438, 0.2313, 0.8328], ["O", 0.7212, 0.7797, 0.4988], ["La", 0.5085, 0.7668, 0.5108], ["O", 0.4926, 0.5176, 0.9245], ["O", 0.1224, 0.0673, 0.6781], ["P", 0.0945, 0.1099, 0.505], ["O", 0.7483, 0.2713, 0.4955], ["O", 0.1574, 0.6448, 0.9045], ["P", 0.9469, 0.8783, 0.8085], ["O", 0.0203, 0.6727, 0.9634], ["La", 0.6733, 0.4305, 0.8858], ["O", 0.7726, 0.1203, 0.7371], ["P", 0.1353, 0.4886, 0.7921], ["O", 0.8662, 0.7473, 0.5876], ["O", 0.665, 0.4608, 0.8138], ["P", 0.6299, 0.1248, 0.9319], ["O", 0.609, 0.6666, 0.8847], ["O", 0.2686, 0.8918, 0.8835], ["O", 0.8357, 0.2076, 0.6009], ["O", 0.9812, 0.5666, 0.557], ["O", 0.0343, 0.9908, 0.489], ["La", 0.6666, 0.8827, 0.8614], ["O", 0.1206, 0.1236, 0.9876], ["P", 0.0124, 0.3237, 0.8486], ["La", 0.727, 0.838, 0.6416], ["O", 0.6733, 0.3643, 0.7434], ["O", 0.2295, 0.4647, 0.6087], ["O", 0.6575, 0.008, 0.8086], ["P", 0.6879, 0.5169, 0.6224], ["O", 0.1001, 0.6118, 0.4636], ["O", 0.295, 0.9834, 0.9547], ["La", 0.788, 0.2723, 0.691], ["O", 0.747, 0.0518, 0.5038], ["O", 0.9943, 0.788, 0.6791], ["O", 0.872, 0.8881, 0.9789], ["O", 0.0137, 0.1892, 0.8426], ["La", 0.9585, 0.078, 0.9134], ["O", 0.3545, 0.2762, 0.4819], ["La", 0.8675, 0.9016, 0.5298], ["O", 0.3963, 0.0902, 0.6386], ["P", 0.402, 0.8098, 0.7796], ["O", 0.5007, 0.487, 0.7598], ["O", 0.2327, 0.727, 0.9767], ["O", 0.9957, 0.1905, 0.5174], ["O", 0.9293, 0.48, 0.7014], ["P", 0.1289, 0.165, 0.7118], ["O", 0.3421, 0.6879, 0.7838], ["O", 0.2319, 0.2486, 0.7047], ["La", 0.4313, 0.2931, 0.7374], ["O", 0.1722, 0.6531, 0.6837], ["La", 0.7755, 0.159, 0.8152], ["O", 0.8126, 0.0296, 0.8729], ["O", 0.4572, 0.0827, 0.7161], ["O", 0.6466, 0.6463, 0.9913], ["O", 0.3894, 0.4251, 0.6807], ["La", 0.8846, 0.6509, 0.7354], ["O", 0.7761, 0.9904, 0.5895], ["O", 0.2432, 0.2489, 0.6006], ["O", 0.5455, 0.231, 0.804], ["O", 0.0926, 0.913, 0.9339], ["O", 0.053, 0.8937, 0.8382], ["O", 0.1785, 0.8351, 0.6365], ["La", 0.1986, 0.0367, 0.611], ["O", 0.1752, 0.0838, 0.8973], ["O", 0.7374, 0.0933, 0.9627], ["O", 0.8831, 0.8594, 0.4521], ["P", 0.4976, 0.0858, 0.67], ["O", 0.7666, 0.4851, 0.5864], ["O", 0.5624, 0.2067, 0.6664], ["O", 0.1015, 0.3627, 0.8807], ["La", 0.3799, 0.6104, 0.7129], ["La", 0.2019, 0.7346, 0.8396], ["O", 0.1873, 0.5156, 0.9616], ["O", 0.9926, 0.8194, 0.7678], ["O", 0.0511, 0.5919, 0.788], ["P", 0.6361, 0.4768, 0.7679], ["P", 0.3884, 0.3995, 0.5006], ["O", 0.3987, 0.3975, 0.547], ["P", 0.6645, 0.157, 0.504], ["O", 0.3608, 0.3595, 0.9799], ["O", 0.9104, 0.4096, 0.4655], ["P", 0.1529, 0.652, 0.9514], ["O", 0.5777, 0.7667, 0.5873], ["O", 0.3286, 0.2593, 0.8038], ["O", 0.5104, 0.436, 0.4818], ["P", 0.9819, 0.6863, 0.5782], ["La", 0.1073, 0.4312, 0.683], ["O", 0.673, 0.2189, 0.9021], ["O", 0.7214, 0.624, 0.6477], ["O", 0.0608, 0.3732, 0.8036]]}, "definitions": "The barrier for holes is the channel's valence edge less the insulator's, and that for electrons is the insulator's conduction edge less the channel's. By our own rule, the glass's valence edge passes over one filled level for every 20 anions, which in oxides usually puts it 0.2 to 0.7 eV under the highest, and with nitrogen can put it further. Its conduction edge passes over up to as many empty levels that are spread over fewer than ten atoms.", "run_times": ["r²SCAN and HSE06 on the channel's crystal in our DFT code (8 atoms): 44 s on 16 vCPUs (Intel Xeon).", "melt, quench and vibrations of the glass with PET-MAD, 6 runs (102 atoms): 2,076 to 2,611 s each on 4 vCPUs (AMD EPYC).", "r²SCAN relaxation of the glass in our DFT code, 6 runs (102 atoms): 250 to 768 s each on 16 vCPUs (AMD EPYC, Intel Xeon).", "levels of the glass in our DFT code, once with HSE06 and twice with dielectric-dependent PBE0, 6 runs (102 atoms): 249 to 305 s each on 16 vCPUs (AMD EPYC).", "melt and quench of the insulator on the channel with PET-MAD, 10 runs (230 atoms): 786 to 1,246 s each on 16 vCPUs (AMD EPYC, Intel Xeon).", "r²SCAN relaxation of the stack in our DFT code, 10 runs (230 atoms): 304 to 560 s each on 16 vCPUs (AMD EPYC, Intel Xeon)."]}